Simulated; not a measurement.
{"formula": "LiMgPdF6", "space_group": "P4_2nm", "property": "electric field gradients and quadrupole couplings", "method": {"name": "r²SCAN", "program": "dft", "known_error": "In our tests on 74 crystals, none a known magnet or with a U, 83 quadrupole couplings lay typically 10% from the measured ones, but small ones can be far off, and in four salts with nearly degenerate d orbitals Fe's Mössbauer splittings were mostly 1.6 to 3 times too large."}, "notes": ["The gradients are for atoms at rest. Vzz is the tensor's principal value of largest size. A coupling is the size of eQVzz/h, for the isotope's tabulated quadrupole moment Q (Stone, IAEA, INDC(NDS)-0833, 2021). A site's number counts its element's sites in the structure's order.", "The gradients are those of the magnetic state, whose order, uneven filling of the orbitals or slight distortion can give a site a gradient or an asymmetry that the structure's symmetry forbids. Where it makes a site's atoms differ, the largest is given. An NQR line leaves out the hyperfine field of that order, which would split it.", "The remaining notes are on the crystal's structure and ground state.", "r²SCAN can choose the wrong magnetic order, or give one to a crystal that really has none."], "caution": "The crystal's structure or ground state is in some doubt; see the notes after the results.", "structure": {"cell": {"a": 4.595, "c": 9.502}, "sites": [["Li", "2a", 0, 0, 0], ["Mg", "2a", 0, 0, 0.3442], ["Pd", "2a", 0, 0, 0.6742], ["F", "4c", 0.1995, 0.1995, 0.5025], ["F", "4c", 0.2017, 0.2017, 0.1771], ["F", "4c", 0.2014, 0.2014, 0.8431]], "relaxed_in": "r²SCAN", "starting_structure": "a calculated one from the Alexandria database"}, "values": {"sites": {"Li": {"Vzz_1e21_V_per_m2": -0.101, "asymmetry": 0.23, "isotope": "7Li", "quadrupole_coupling_size_MHz": 0.098, "highest_NQR_line_MHz": 0.049}, "Mg": {"Vzz_1e21_V_per_m2": -1.26, "asymmetry": 0.7, "Vzz_axis": "at right angles to c (towards a neighbouring F)", "isotope": "25Mg", "quadrupole_coupling_size_MHz": 6.07, "highest_NQR_line_MHz": 1.69}, "Pd": {"Vzz_1e21_V_per_m2": null}, "F1": {"Vzz_1e21_V_per_m2": 11.3, "asymmetry": 0.58}, "F2": {"Vzz_1e21_V_per_m2": 18.7, "asymmetry": 0.25}, "F3": {"Vzz_1e21_V_per_m2": 11.4, "asymmetry": 0.47}}}, "ground_state": {"method": "r²SCAN", "program": "dft", "energy_above_hull_meV_per_atom": 36, "magnetic_order": "ferromagnetic", "kind_of_order_is_decided_in_this_method": false}, "notes_on_the_results": {"notes": ["In 10²¹ V/m², Vzz comes out as +20.5 (asymmetry 0.42) at Pd. That isn't given as a value, since it's what is left of large parts that cancel, on which our codes have disagreed.", "The remaining notes are on the crystal's structure and ground state.", "The magnetic order is undecided, since the lowest states are too close to rank with confidence.", "The gap depends on the order: in r²SCAN and on the same k-points, another state, with opposed spins and no net moment, has a gap that is 0.05 eV wider.", "Without a U, the gap in r²SCAN of a compound with moments on an open d shell can be several times too narrow."]}, "run_times": {"this_property": ["r²SCAN single point with electric field gradients (18 atoms, 200 k-points, spin-polarised): 90 s on 4 vCPUs (Intel Xeon)."]}}